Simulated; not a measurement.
{"formula": "K2ReH9", "space_group": "P-62m", "property": "an insulator's optical gap, which is its quasiparticle gap less the exciton's binding", "method": {"name": "G₀W₀ with the Bethe–Salpeter equation, starting from the crystal as relaxed in r²SCAN", "program": "dft", "as_run": ["Optical gap by G₀W₀ and the Bethe–Salpeter equation, in the DFT code, from r²SCAN's states on its structure from r²SCAN. Spin–orbit coupling, phonons and the ions' screening are left out."], "by_quantity": ["optical gap: G₀W₀ and the Bethe–Salpeter equation, for the lowest exciton, which may be dark or indirect"], "in_general": "The lowest singlet exciton's binding energy is taken off G₀W₀'s gap from r²SCAN, which copper can make 1 eV too low. Spin–orbit coupling, phonons and the ions' screening are left out. The result missed 45 measured optical gaps above 3 eV by 0.4 eV on average, against HSE06's 0.8. It was 0.3 eV too high in d⁰ and f⁰ oxides under 5 eV, probably partly because our basis is incomplete, and averaged 0.3 too low above 5 eV. The DFT code calculates the quasiparticle levels and solves the equation. Our own scripts extrapolate both in k-points and basis, subtract the binding from the gap, and use the Wannier–Mott formula for an exciton that is too wide.", "caveats": ["No parameter was fitted to measurement, but r²SCAN is G₀W₀'s usual start here because it came nearest to measured gaps in tests, which may have included this crystal."]}, "notes": ["Optical gap by G₀W₀ and the Bethe–Salpeter equation, in the DFT code, from r²SCAN's states on its structure from r²SCAN. Spin–orbit coupling, phonons and the ions' screening are left out."], "values": {"optical_gap_by_G₀W₀_and_the_Bethe–Salpeter_equation_in_eV": 6.36, "energy_of_the_lowest_direct_exciton_by_G₀W₀_and_the_Bethe–Salpeter_equation_in_eV": 6.46, "excess_of_the_least_direct_gap_over_the_band_gap_by_G₀W₀_before_the_exciton_in_eV": 0.1, "binding_energy_of_the_exciton_that_the_optical_gap_counts_in_eV": 1.58, "band_gap_by_G₀W₀_before_the_exciton_in_eV": 7.94, "is_found_to_have_a_dark_or_weak_lowest_exciton_with_no_bright_line_within_0.4_eV_(counted_as_no_if_its_brightness_isn't_calculated)": false}, "structure": {"cell": {"a": 9.508, "c": 5.516}, "sites": [["K", "3f", 0.408, 0, 0], ["K", "3g", 0.7372, 0, 0.5], ["Re", "1a", 0, 0, 0], ["Re", "2d", "1/3", "2/3", 0.5], ["H", "3f", 0.8241, 0, 0], ["H", "6i", 0.1271, 0, 0.2155], ["H", "6k", 0.1435, 0.51, 0.5], ["H", "12l", 0.2228, 0.6909, 0.2786]], "relaxed_in": "r²SCAN", "starting_structure": "a measured one from the Crystallography Open Database"}, "notes_on_the_results": {"notes": ["Band gap by G₀W₀: 7.94 eV, indirect, from A to Γ. The least direct gap is 8.04 eV, at H. In r²SCAN the valence-band top is at L, where G₀W₀'s band is too near its own top to tell which is higher. In r²SCAN the conduction-band bottom is at K, where G₀W₀'s band is too near its own bottom to tell which is lower.", "On r²SCAN's bands, all moved by one shift, the equation binds the lowest singlet exciton by 1.59 eV below the least direct gap, with an electronic permittivity of 2.46 in the random-phase approximation, after numerical corrections to the 1.44 and 1.44 eV that meshes of 36 and 54 k-points give. On G₀W₀'s own levels, by a run on a coarse mesh, that becomes 1.58 eV.", "The lowest singlet (2 states alike) is dark, with an oscillator strength under 0.0001 per nm³. It sets the optical gap all the same, since it can still absorb a little, by itself or with a phonon. The first bright line lies about 142 meV above it.", "Optical gap: 6.36 eV, with a numerical error of about 0.11 eV. The binding energy is taken off the band gap, which lies a little under the least direct one.", "Spin–orbit coupling narrows r²SCAN's gap by 0.11 eV, which isn't included."], "on_the_method": {"uncertainty_of_the_calculation": {"optical gap": "0.11 eV"}}}, "run_times": {"this_calculation": ["G₀W₀@r²SCAN quasiparticle energies with their ground state, 3 runs (36 atoms): from 32 s (2 k-points, 1,044 bands, 100 eV screening cutoff) to 2.9 min (9 k-points, 1,044 bands, 100 eV screening cutoff) on 4 vCPUs (AMD EPYC), summing to 4.5 min.", "G₀W₀@r²SCAN quasiparticle energies with their ground state, 2 runs (36 atoms): 25 s (2 k-points, 2,162 bands, 165 eV screening cutoff) and 46 s (16 k-points, 1,044 bands, 100 eV screening cutoff) on 16 vCPUs (AMD EPYC).", "G₀W₀@r²SCAN quasiparticle energies with their ground state (36 atoms, 2 k-points, 4,195 bands, 260 eV screening cutoff): 72 s on 60 vCPUs (AMD EPYC).", "r²SCAN single point with band energies, 2 runs (36 atoms, 36 k-points): 13 s (bands at 4 k-points) and 15 s (bands at 3 k-points) on 4 vCPUs (AMD EPYC).", "r²SCAN single point with band energies, 3 runs (36 atoms, 112 k-points): from 6 s (bands at 1 k-point) to 13 s (bands at 53 k-points) on 16 vCPUs (AMD EPYC), summing to 26 s.", "r²SCAN DFPT permittivity and Born charges with their ground state (36 atoms, 45 k-points): 54 s on 16 vCPUs (AMD EPYC).", "BSE@r²SCAN singlet and triplet excitons with their ground state and RPA screening, 3 runs (36 atoms, 24 valence and 11 conduction bands, 347 empty bands in the screening, 50 eV screening cutoff): from 48 s (36 k-points) to 3.5 min (54 k-points) on 16 vCPUs, summing to 6.1 min.", "BSE@r²SCAN singlet and triplet excitons with their ground state and RPA screening (36 atoms, 36 k-points, 27 valence and 43 conduction bands, 1,132 empty bands in the screening, 110 eV screening cutoff): 5.0 min on 32 vCPUs (AMD EPYC).", "BSE@G₀W₀@r²SCAN singlet exciton with its quasiparticle energies and ground state (36 atoms, 36 k-points, 24 valence and 11 conduction bands, 981 empty bands in the screening, 100 eV screening cutoff): 25 min on 16 vCPUs (AMD EPYC).", "r²SCAN+SOC single point with band energies (36 atoms, 36 k-points, with a search for the band edges over many further k-points): 53 s on 16 vCPUs (Intel Xeon).", "Together these used 13 vCPU-hours."]}}